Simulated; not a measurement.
{"formula": "Ba2LaSbO6", "space_group": "C2/m", "property": "refractive index and optical absorption", "method": {"name": "r²SCAN by independent particles, moved to HSE06's gap, without excitons, local fields, phonons or spin–orbit coupling", "program": "dft", "known_error": "In our tests on 54 crystals with direct gaps over 1.2 eV, it missed the refractive index measured below the gap by 3% on average, while Abbe numbers were about a quarter too high, and absorption near the edge was often only half the measured."}, "notes": ["If p, d or f levels of Sb form a band edge, spin–orbit coupling mixes them, which can brighten a weak or forbidden transition, though not one that parity forbids, and can shrink the spread between polarisations. r²SCAN misplaces the f levels of La, so the transitions from or to them are unreliable.", "Coordinates of k are in the reciprocal axes of the conventional cell.", "The remaining notes are on the crystal's structure and ground state.", "The gap in r²SCAN is typically 20 to 30% too narrow, by our tests."], "structure": {"cell": {"a": 10.554, "b": 6.095, "c": 6.152, "beta": 125.24}, "sites": [["Ba", "4i", 0.2481, 0, 0.7441], ["La", "2a", 0, 0, 0], ["Sb", "2d", 0, 0.5, 0.5], ["O", "4i", 0.2721, 0, 0.2139], ["O", "8j", 0.0312, 0.2689, 0.3045]], "relaxed_in": "r²SCAN", "starting_structure": "a guess, made by putting other elements into a known structure and scaling its cell"}, "values": {"refractive_index_at_long_wavelengths": 1.94, "electronic_permittivity": 3.76, "refractive_index_at_589_nm": 1.97, "refractive_index_at_589_nm_by_polarisation": {"nearly perpendicular to the bc plane": 1.97, "along b": 1.97, "at 9° from c": 1.98}, "birefringence_at_long_wavelengths": 0.016, "birefringence_at_589_nm": 0.017, "abbe_number": 43, "onset_of_direct_absorption_at_1_per_μm_eV": 6.25, "onset_above_band_gap_eV": 0.44, "onset_of_direct_absorption_at_10_per_μm_eV": 6.56, "direct_absorption_at_589_nm_per_μm": 0, "efficiency_of_an_ideal_solar_cell_0.5_μm_thick_by_direct_absorption_percent": 0.0}, "ground_state": {"method": "r²SCAN", "program": "dft", "energy_above_hull_meV_per_atom": 0, "magnetic_order": "none"}, "notes_on_the_results": {"notes": ["Every transition is moved up by 1.01 eV, which makes the least direct gap 5.83 eV, as in HSE06. The band gap in HSE06 is 5.80 eV, and without phonons nothing is absorbed between the two.", "The transition across r²SCAN's least direct gap, at the zone-boundary point k = (1, 0, 0), is forbidden or nearly so: its Kane energy 2|p|²/m is under 0.01 eV. The first transition at that point whose mean Kane energy is 1 eV or more lies 0.85 eV higher.", "Direct absorption that is under 1 per μm, but can still matter in a thick piece, begins at the least direct gap of 5.83 eV.", "Some polarisation reaches 1 per μm at 6.22 eV, and at 6.30 eV all of them do, a spread of 0.08 eV. The first polarisation lies at 11° from a and the last at 22° from c, 88° apart.", "Up to 13 eV, the mean ε₂, smoothed by 0.1 eV, has a peak of 6.7 at 8.0 eV.", "The onsets share the error of HSE06's gap. In our tests on crystals other than halides to which it gave 4 to 6 eV, HSE06 missed 14 measured band gaps by 0.4 eV on average, nearly always too narrow, and 28 edges of absorption by as much, either way.", "The remaining notes are on the crystal's structure and ground state.", "The crystal's relaxation began in space group P2_1/c with 20 atoms in the primitive cell, and ended within 0.03 Å of the higher symmetry of space group C2/m."]}, "run_times": {"this_property": ["HSE06 single point with band energies (10 atoms, 3×3×3 k-mesh, bands at 6 k-points): 11 s on 16 vCPUs (Intel Xeon).", "r²SCAN single point with independent-particle optics (10 atoms, 5×5×5 k-mesh, 97 bands, k·p interpolation between the k-points): 92 s on 4 vCPUs (Intel Xeon).", "r²SCAN single point with independent-particle optics (10 atoms, 5×5×5 k-mesh, 1 k-point for the optics, 43 empty bands): 32 s on 4 vCPUs (Intel Xeon).", "Together these used 11 vCPU-minutes."]}}